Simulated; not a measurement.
{"title": "On GaN(0001), with three F for every four top Ga atoms, one Ga atom takes 2 NMe₂ in exchange for the surface's halide", "sort": "ligand exchange", "process": "A model of a step in thermal atomic layer etching. Materials and reagents are varied systematically, so this pair needn't be a known or workable etch.", "surface": "GaN(0001), with three F for every four top Ga atoms. The reacting atom is one of the top Ga atoms, chosen for its bonds to F. It starts with 3 N and 3 F as neighbours, of which no F is terminal.", "notation": "Each energy is that of its equation's right side less the left, so it's negative where energy is released. What isn't in square brackets is a gas. NMe₂ is dimethylamide.", "series": [{"series": "On fluorides and fluorinated surfaces, a metal atom takes 2 NMe₂ in exchange for the surface's halide", "what_changes": "the surface", "here": "GaN(0001), with three F for every four top Ga atoms"}, {"series": "On GaN(0001), with three F for every four top Ga atoms, one Ga atom takes 2 of an anionic ligand in exchange for the surface's halide", "what_changes": "the ligand", "here": "NMe₂"}, {"series": "On GaN(0001), with three F for every four top Ga atoms, one Ga atom takes one NMe₂ after another", "what_changes": "their number", "here": 2}], "method": {"slab": "The slab was cut from the bulk crystal, with 4 bilayers, and H on three in four of the back's N atoms, which fills its bands. The lowest 2 bilayers and those H are held. A search with a learned potential then led to a lower form of its top, which DFT confirmed and relaxed. For this record DFT relaxed all but the 76 held atoms of the slab's 152 (Ga₆₄N₆₄H₁₂F₁₂), in a periodic cell of 12.71 by 12.71 Å at 120° (1.40 nm²) that is 30 Å high.", "dft": "Plane-wave PAW DFT in our DFT code, with a cutoff of 570 eV (around which the plane waves fade out), the Γ point alone, Gaussian smearing of 0.02 eV and a dipole correction. Each gas is one molecule in a box, at the same cutoff. Structures were converged on r²SCAN+rVV10's own forces, to 0.03 eV/Å unless a doubt says otherwise, by our optimiser, in which a learned potential only chooses the next point. Each energy is then a single point with a search for lower electronic states, magnetic ones included. The values in HSE06-D3(BJ), rev-vdW-DF2, RPBE and ωB97M-V are such single points on r²SCAN+rVV10's structures, and not those methods' own minima or saddles. RPBE has no dispersion term, so can put a state that dispersion binds, as it does a large adsorbed molecule, far too high.", "search": "Each changed surface was searched with the potential PET-MAD-S 1.6, learned from r²SCAN without spin, with D3(BJ) added, in 144 to 432 relaxations from random starts, short hot dynamics, ligands placed anew and hops of anions. Only forms in which every ligand is whole and bonded to the reacting atom, and no other metal atom has moved by over 1.6 Å, were counted. Those counts include a deeper search, from new starts and with more moves of anions, for the surface with 2 NMe₂ on its Ga atom and 2 F fewer. Molecules' shapes and spins were searched with the learned potential OrbMol-v2. DFT relaxed the lowest one or few of each, and its own lowest is given. A lower form may exist."}, "known_errors": ["This sort missed our check against the temperatures at which chlorosilanes and TiCl₄ begin to etch fluoride powders, which tests only an order. Over 17 cases, the energy of an atom's whole removal from one flat face in r²SCAN+rVV10 put 28 of 38 like pairs (74%) in the measured order, where the mark was 75% and chance gives 50%. Those cases rest on seven slabs, and no other ligand or sort of surface was tested.", "A search with twice the effort and another seed led DFT to a form of one of the changed surfaces over 0.1 eV lower in 11 of 46 repeated cases (by up to 1.33 eV). Those repeats were made without any deeper search. On halides, slabs with 1.5 to 2.1 times the atoms changed 12 cases' energies by 0.076 eV on average (2.1% of their mean size), and by at most 0.22. VASP, on the same structures and where it found the same total moments, changed 26 cases' energies by 0.035 eV on average (1.3% of their mean size), and by at most 0.18. A finer k-mesh changed 24 cases' energies by 0.007 eV on average (0.2% of their mean size), and by at most 0.08.", "With two or more ligands on the atom, one search alone can miss a far lower form. ", "Molecules and crystals passed our check of the changes between like cases, against measured or tabulated enthalpies, which include the vibrations that these energies lack. r²SCAN+rVV10's mean errors, with their shares of the enthalpies' mean size, were 0.17 eV (5%) for 19 sublimations of halides, 0.10 eV (9%) for 13 gaseous dimers and adducts, 0.31 eV (33%) for 9 gas reactions that each exchange two to four F for Cl (half of it from InF₃ alone) and 0.33 eV (35%) for 4 reactions that form gaseous acetylacetonates. In the first two groups its values mostly lie above the enthalpies. On r²SCAN+rVV10's structures the four shares were 4, 8, 50 and 52% in HSE06-D3(BJ); 11, 10, 39 and 46% in rev-vdW-DF2; 43, 42, 41 and 53% in RPBE; 4, 5, 35 and 24% in ωB97M-V.", "Energies are electronic ones, extrapolated to no smearing, with no zero-point, thermal or entropy terms and no spin–orbit coupling. They hold for this slab and coverage, and the slab's size wasn't varied for this case.", "These are differences between minima. No barrier was calculated, nor any decomposition of the ligands, and each gas is the one written molecule, though some would condense or form larger ones."], "doubts": ["The slab is undoped, so the field of the crystal's spontaneous polarisation isn't screened by carriers."], "values": [{"quantity": "energy to take up the last ligand from its acid", "definition": "[the surface with 1 NMe₂ on its Ga atom and 1 F fewer] + HNMe₂ → [the surface with 2 NMe₂ on its Ga atom and 2 F fewer] + HF", "eV": {"r²SCAN+rVV10": 0.36, "HSE06-D3(BJ)": 0.33, "rev-vdW-DF2": 0.36, "RPBE": 1.19, "ωB97M-V": 0.31}, "agreement": "The 4 methods with dispersion agree on the sign, and span 0.05 eV, or 14% of r²SCAN+rVV10's value. RPBE, without dispersion, has the same sign as r²SCAN+rVV10."}, {"quantity": "energy to take up the last ligand from another reagent", "definition": "[the surface with 1 NMe₂ on its Ga atom and 1 F fewer] + Ga(NMe₂)₃ → [the surface with 2 NMe₂ on its Ga atom and 2 F fewer] + GaF(NMe₂)₂", "eV": {"r²SCAN+rVV10": -0.38, "HSE06-D3(BJ)": -0.35, "rev-vdW-DF2": -0.34, "RPBE": 0.28, "ωB97M-V": -0.39}, "agreement": "The 4 methods with dispersion agree on the sign, and span 0.05 eV, or 13% of r²SCAN+rVV10's value. RPBE, without dispersion, has the opposite sign to r²SCAN+rVV10."}], "notes": ["With 1 NMe₂, 5 of the surface's own F have gone to new sites, and that state's energy includes this, on which the methods can differ much.", "In the search for the surface with 2 NMe₂ on its Ga atom and 2 F fewer, the learned potential met a form 0.14 eV below its own lowest, in which a ligand was no longer bonded to the reacting atom, and which DFT didn't calculate. That form was passed over, so the state may be metastable.", "With 2 NMe₂, 6 of the surface's own F have gone to new sites, and that state's energy includes this, on which the methods can differ much."], "states": {"about": "All of these are r²SCAN+rVV10's, unless a key names another method. An atom's number is its place in the cell, and a bonded neighbour is any atom within about 1.3 times the sum of the covalent radii. A slab's gap and edges are those of the whole thin slab at its k-points, surface states and underside included, so they aren't the material's own. The dipole is the whole cell's, and is positive where its positive end is on top. Numbers differ from state to state. Positions are those of the reacting atom, its ligands and their bonded neighbours, or of the atoms around a vacancy, with the vacuum along +z.", "each": [{"state": "the starting surface", "formula": "Ga₆₄N₆₄H₁₂F₁₂", "bonded_neighbours_Å": {"Ga127": "N107 1.98, N111 1.98, N100 1.99, F144 2.08, F147 2.12, F151 2.23"}, "bonds_that_tie_it_to_the_surface_Å": {"Ga127": [1.98, 1.98, 1.99, 2.08, 2.12, 2.23]}, "bader_charges_e": {"Ga127": 1.9}, "gap_eV": {"r²SCAN+rVV10": 2.46, "HSE06-D3(BJ)": 3.31}, "band_edges_from_the_vacuum_eV": {"r²SCAN+rVV10": {"highest_filled": -8.17, "lowest_empty": -5.71}, "HSE06-D3(BJ)": {"highest_filled": -8.77, "lowest_empty": -5.46}}, "dipole_e_Å": -3.0, "positions_Å": "N100 4.76 9.99 14.63; N107 3.06 7.34 14.71; N111 1.66 10.11 14.63; Ga127 3.17 9.15 15.49; F144 3.44 10.85 16.66; F147 4.53 8.06 16.69; F151 1.40 8.51 16.68"}, {"state": "the surface with 1 NMe₂ on its Ga atom and 1 F fewer", "formula": "Ga₆₄C₂H₁₈N₆₅F₁₁", "other_starts_relaxed_by_dft_lie_higher_by_eV": [0.07, 0.07, 0.07], "bonded_neighbours_Å": {"Ga127": "N100 1.97, N111 1.98, N107 2.03, N152 2.08"}, "bonds_that_tie_it_to_the_surface_Å": {"Ga127": [1.97, 1.98, 2.03]}, "ligands'_bonds_to_metal_atoms_Å": ["NMe₂: N152–Ga120 2.11, N152–Ga127 2.08"], "rise_from_its_starting_place_Å": 0.01, "bader_charges_e": {"Ga127": 1.68, "N152": -1.2, "sum over the ligands": -0.37}, "gap_eV": {"r²SCAN+rVV10": 2.49, "HSE06-D3(BJ)": 3.33}, "dipole_e_Å": -2.73}, {"state": "the surface with 2 NMe₂ on its Ga atom and 2 F fewer", "formula": "Ga₆₄C₄H₂₄N₆₆F₁₀", "other_starts_relaxed_by_dft_lie_higher_by_eV": [0.05, 0.05, 0.23], "bonded_neighbours_Å": {"Ga127": "N100 2.04, N107 2.08, N111 2.08, N160 2.24, N151 2.26"}, "bonds_that_tie_it_to_the_surface_Å": {"Ga127": [2.04, 2.08, 2.08]}, "ligands'_bonds_to_metal_atoms_Å": ["NMe₂: N151–Ga120 2.03, N151–Ga127 2.26", "NMe₂: N160–Ga117 2.04, N160–Ga127 2.24"], "rise_from_its_starting_place_Å": 0.22, "bader_charges_e": {"Ga127": 1.73, "N151": -1.19, "N160": -1.19, "sum over the ligands": -0.86}, "gap_eV": {"r²SCAN+rVV10": 2.23, "HSE06-D3(BJ)": 3.05}, "band_edges_from_the_vacuum_eV": {"r²SCAN+rVV10": {"highest_filled": -6.77, "lowest_empty": -4.54}, "HSE06-D3(BJ)": {"highest_filled": -7.37, "lowest_empty": -4.32}}, "dipole_e_Å": -2.13, "positions_Å": "N100 4.75 10.05 14.67; N107 3.30 7.32 14.77; N111 1.62 10.17 14.86; Ga117 1.61 6.59 15.48; Ga120 4.64 11.85 15.44; Ga127 3.23 9.17 15.71; N151 3.86 10.89 17.04; C152 4.94 10.65 18.02; C153 2.77 11.53 17.79; H154 5.18 11.59 18.54; H155 5.86 10.33 17.54; H156 4.66 9.89 18.75; H157 1.79 11.47 17.27; H158 2.97 12.58 18.01; H159 2.59 11.01 18.73; N160 1.99 7.86 17.03; C161 0.86 8.46 17.74; C162 2.80 7.15 18.06; H163 0.28 9.19 17.13; H164 1.21 9.07 18.59; H165 0.15 7.71 18.10; H166 3.61 6.58 17.60; H167 3.24 7.85 18.77; H168 2.17 6.43 18.60"}, {"state": "HNMe₂", "formula": "C₂H₇N", "bonded_neighbours_Å": {"H1": "N2 1.01"}, "bader_charges_e": {"H1": 0.34, "N2": -1.03}}, {"state": "HF", "formula": "HF", "bonded_neighbours_Å": {"H1": "F2 0.92"}, "bader_charges_e": {"H1": 0.72, "F2": -0.72}}, {"state": "Ga(NMe₂)₃", "formula": "GaC₆H₁₈N₃", "bonded_neighbours_Å": {"Ga1": "N11 1.81, N20 1.81, N2 1.81"}, "bader_charges_e": {"Ga1": 1.65, "N20": -1.27}}, {"state": "GaF(NMe₂)₂", "formula": "GaC₄H₁₂N₂F", "bonded_neighbours_Å": {"Ga1": "F2 1.76, N3 1.79, N12 1.79"}, "bader_charges_e": {"Ga1": 1.75, "F2": -0.75, "N12": -1.28}}]}, "run_times": ["r²SCAN+rVV10 relaxation in our DFT code, with the learned potential PET-MAD choosing the steps, 9 runs (152 to 168 atoms): 86 to 400 s each on 16 vCPUs (AMD EPYC, Intel Xeon).", "r²SCAN+rVV10 single point in our DFT code, with a search for lower electronic states, 9 runs (152 to 168 atoms): 97 to 283 s each on 16 vCPUs (AMD EPYC, AMD EPYC 9755, Intel Xeon, Intel Xeon 6975P-C).", "search for low forms with the learned potential PET-MAD and D3(BJ), 4 runs (152 to 168 atoms): 1,627 to 3,561 s each on 16 vCPUs (AMD EPYC, Intel Xeon).", "rev-vdW-DF2 single point in our DFT code, with a search for lower electronic states, 3 runs (152 to 168 atoms): 120 to 170 s each on 16 vCPUs (AMD EPYC 9755, Intel Xeon, Intel Xeon 6975P-C).", "RPBE single point in our DFT code, with a search for lower electronic states, 3 runs (152 to 168 atoms): 96 to 164 s each on 16 vCPUs (AMD EPYC 9755, Intel Xeon).", "HSE06-D3(BJ) single point in our DFT code, with a search for lower electronic states (152 atoms): 371 s on 16 vCPUs (AMD EPYC).", "ωB97M-V single point in our DFT code, with a search for lower electronic states (152 atoms): 1,435 s on 16 vCPUs (Intel Xeon).", "HSE06-D3(BJ) single point in our DFT code, with a search for lower electronic states, 2 runs (160 to 168 atoms): 19 s each on one H100.", "ωB97M-V single point in our DFT code, with a search for lower electronic states, 2 runs (160 to 168 atoms): 42 to 45 s each on one H100.", "search for a molecule's low forms with the learned potential OrbMol-v2, 4 runs (2 to 28 atoms): 16 to 105 s each on 8 vCPUs (AMD EPYC, Intel Xeon).", "r²SCAN+rVV10 relaxation of a molecule in our DFT code, with the learned potential OrbMol-v2 choosing the steps, 4 runs (2 to 28 atoms): 12 to 39 s each on 16 vCPUs (AMD EPYC).", "r²SCAN+rVV10 single point of a molecule in our DFT code, with a search for lower electronic states, 2 runs (2 to 10 atoms): 32 to 39 s each on 8 vCPUs (AMD EPYC).", "rev-vdW-DF2 single point of a molecule in our DFT code, with a search for lower electronic states, 2 runs (2 to 10 atoms): 18 to 26 s each on 8 vCPUs (AMD EPYC).", "RPBE single point of a molecule in our DFT code, with a search for lower electronic states, 2 runs (2 to 10 atoms): 9 to 13 s each on 8 vCPUs (AMD EPYC).", "HSE06-D3(BJ) single point of a molecule in our DFT code, with a search for lower electronic states, 2 runs (2 to 10 atoms): 19 to 29 s each on 8 vCPUs (AMD EPYC).", "ωB97M-V single point of a molecule in our DFT code, with a search for lower electronic states, 2 runs (2 to 10 atoms): 66 to 83 s each on 8 vCPUs (AMD EPYC).", "r²SCAN+rVV10 single point of a molecule in our DFT code, with a search for lower electronic states, 2 runs (20 to 28 atoms): 36 to 44 s each on 16 vCPUs (AMD EPYC).", "rev-vdW-DF2 single point of a molecule in our DFT code, with a search for lower electronic states, 2 runs (20 to 28 atoms): 24 s each on 16 vCPUs (AMD EPYC).", "RPBE single point of a molecule in our DFT code, with a search for lower electronic states, 2 runs (20 to 28 atoms): 15 to 16 s each on 16 vCPUs (AMD EPYC).", "HSE06-D3(BJ) single point of a molecule in our DFT code, with a search for lower electronic states, 2 runs (20 to 28 atoms): 13 to 15 s each on one H200.", "ωB97M-V single point of a molecule in our DFT code, with a search for lower electronic states, 2 runs (20 to 28 atoms): 17 to 29 s each on one H200."]}